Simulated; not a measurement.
{"formula": "C6H6N10O8", "space_group": "P-1", "property": "Bader charges", "method": {"name": "r²SCAN+rVV10, with Bader's analysis of the density", "program": "our DFT code", "known_error": "In our tests on over 100 crystals, our DFT code's and VASP's mean charges of an element differed by 0.01 e in the median, and by about 0.3 e at most, in perchlorates, where our DFT code's match a calculation with all the electrons."}, "notes": ["Sites are numbered by element in the order of the structure's list, and are given only where an element's atoms differ by 0.05 e or more.", "A Bader charge is not an oxidation state: in a salt it's usually smaller, and in an alloy it also counts how the atoms share the space.", "Our own script averages the atoms' charges, and gives any maximum of the density on a bond between two like atoms of a non-metal or metalloid to those atoms."], "caution": "The crystal's structure or ground state is in some doubt; see the notes after the results.", "values": {"mean_charges_e": {"C": 0.82, "H": 0.5, "O": -0.5, "N": -0.39}, "charges_of_unlike_sites_e": {"C1": 0.72, "C2": 0.89, "C3": 0.53, "C4": 0.91, "C5": 0.91, "C6": 0.95, "H1": 0.51, "H2": 0.5, "H3": 0.53, "H4": 0.49, "H5": 0.52, "H6": 0.47, "N1": 0.33, "N2": -1.28, "N3": -0.84, "N4": -0.63, "N5": 0.26, "N6": 0.31, "N7": -0.63, "N8": -0.6, "N9": 0.3, "N10": -1.17}, "mean_basin_volumes_Å3": {"C": 7.1, "H": 2.9, "O": 15.3, "N": 10.8}}, "structure": {"cell": {"a": 7.011, "b": 8.555, "c": 10.664, "alpha": 99.29, "beta": 106.33, "gamma": 102.78}, "sites": [["C", "2i", 0.0015, 0.0774, 0.3715], ["C", "2i", 0.0509, 0.0757, 0.7197], ["C", "2i", 0.1549, 0.7753, 0.1703], ["C", "2i", 0.1622, 0.6158, 0.1786], ["C", "2i", 0.2173, 0.79, 0.0585], ["C", "2i", 0.2194, 0.1314, 0.3997], ["H", "2i", 0.0622, 0.7351, 0.5203], ["H", "2i", 0.2756, 0.9053, 0.6156], ["H", "2i", 0.3842, 0.6302, 0.8773], ["H", "2i", 0.4028, 0.5504, 0.7253], ["H", "2i", 0.398, 0.4164, 0.1331], ["H", "2i", 0.4593, 0.2561, 0.1884], ["O", "2i", 0.0152, 0.5763, 0.3396], ["O", "2i", 0.141, 0.3865, 0.2613], ["O", "2i", 0.2167, 0.0543, 0.0511], ["O", "2i", 0.2699, 0.3146, 0.8617], ["O", "2i", 0.2818, 0.3637, 0.5553], ["O", "2i", 0.2992, 0.9095, 0.8984], ["O", "2i", 0.3839, 0.155, 0.7363], ["O", "2i", 0.4566, 0.6919, 0.4962], ["N", "2i", 0.104, 0.5205, 0.2662], ["N", "2i", 0.1214, 0.8498, 0.5816], ["N", "2i", 0.1278, 0.9008, 0.2602], ["N", "2i", 0.2251, 0.5456, 0.0813], ["N", "2i", 0.2451, 0.1892, 0.7769], ["N", "2i", 0.2461, 0.9262, -0.001], ["N", "2i", 0.2573, 0.6513, 0.0071], ["N", "2i", 0.2913, 0.0263, 0.3323], ["N", "2i", 0.3587, 0.2768, 0.4912], ["N", "2i", 0.4807, 0.6272, 0.8188]], "relaxed_in": "r²SCAN+rVV10", "starting_structure": "a measured one from the Crystallography Open Database"}, "ground_state": {"method": "r²SCAN+rVV10", "program": "our DFT code", "energy_above_hull_meV_per_atom": 600, "magnetic_order": "none"}, "notes_on_the_results": {"notes": ["The remaining notes are on the crystal's structure and ground state.", "In our tests on crystals of molecules, so narrow a gap in r²SCAN+rVV10 was typically 25 to 40% narrower than HSE06's, which may itself be too narrow."]}, "run_times": {"this_property": ["Our DFT code, r²SCAN+rVV10 single point with Bader charges (60 atoms, 72 k-points): 58 s on 16 vCPUs (Intel Xeon)."]}}